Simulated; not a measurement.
{"material": "amorphous Zr₀.₈Mg₀.₂O₁.₅₄N₀.₁₇ on GaN", "family": "amorphous insulators on GaN and silicon carbide", "design": {"channel": "GaN", "host": "Zr", "guest": "Mg", "share": 0.2, "nitrogen": 0.1}, "what": "one periodic stack of amorphous Zr₀.₈Mg₀.₂O₁.₅₄N₀.₁₇ and GaN(0001), with two interfaces", "formula": "Ga120Mg8Zr32H18N128O69", "method": "Quenched from the melt with the learned potential PET-MAD, and partly relaxed in r²SCAN with the channel's inner planes held. The barriers use this stack's line-up, HSE06 edges for the channel, and dielectric-dependent PBE0 edges for the vibrating glass. The channel is two mirrored halves, whose backs are capped with hydrogen and face each other across a gap.", "check_against_measurements": {"summary": "Barriers for holes were compared with 18 photoemission values from three groups, mostly of simple oxides on GaN. A change of insulator within one group's values was 0.63 eV off, against 1.03 eV for predicting no change, but among the metal oxides alone it was hardly better than predicting no change. Barriers for electrons failed the same check (1.6 eV off, no better than no change), and oxynitrides, the interface's own dipole and the other properties are unchecked.", "properties": {"barrier for holes": {"bar": "missed, with an error in a change of 0.63 eV, where 0.5 was allowed and predicting no change gives 1.03", "least_change_taken_as_resolved": "0.65 eV"}}, "failed": {"barrier for electrons": "an error in a change of 1.63 eV, against a bar of 0.50 and 1.60 for predicting no change"}}, "known_limit": "Against 12 measured cases on GaN and SiC, ten of this method's conduction edges were within about 0.8 eV, as often high as low. MgO's was about 3 eV too low, and that of an oxide of Al and Ti 1.5 eV too high. So a change in the barrier for electrons between insulators was no better than predicting none.", "caveats": ["By our own rule, a cell is partly crystallised if its cations' strongest Bragg peak is over half a perfect crystal's. Glassy ones have 0.15 to 0.4 of it, and some lie between.", "The hybrid's gaps of these glasses can miss those of real films by about 2 eV either way. Silica's is 9.9 eV against a measured 8.9 (Afanas'ev and Stesmans, 2000), and MgO's barriers on GaN are 2.3 eV for holes and 0.1 for electrons, against a measured 1.2 and 2.8 (Supardan and colleagues, 2019)."], "against_photoemission": "This very pair wasn't compared. In the check's ZrO₂ on GaN, the insulator's conduction edge over the channel's valence edge is 0.32 eV below one group's measured value, and the barrier for holes is 0.75 eV above one group's measured value. Nitrogen moves the valence edge, and this design may miss by another amount.", "quench_ps": 13.8, "partly_crystallised": false, "strongest_bragg_peak_of_the_cations": 0.288, "barriers_ev": {"electrons": 1.0, "holes": 0.861}, "r2scan_gap_at_one_k_point_ev": 2.301, "largest_force_left_ev_angstrom": 0.069, "structure_from_learned_potential": {"lattice_angstrom": [[9.567, 5.524, 0.0], [-9.567, 5.524, 0.0], [0.0, 0.0, 44.485]], "sites_fractional": [["Ga", 0.0055, 0.5002, 0.631], ["Ga", 0.1689, 0.8276, 0.6327], ["Ga", 0.0034, 0.9988, 0.6335], ["Ga", 0.174, 0.3326, 0.6317], ["Ga", 0.3388, 0.6648, 0.6304], ["Ga", 0.3356, 0.1613, 0.6306], ["Ga", 0.5077, 0.5001, 0.6301], ["Ga", 0.6729, 0.8343, 0.6317], ["Ga", 0.5076, 0.9988, 0.6293], ["Ga", 0.6729, 0.3325, 0.6299], ["Ga", 0.8374, 0.6676, 0.6305], ["Ga", 0.8403, 0.1635, 0.6284], ["N", 0.1714, 0.6654, 0.617], ["N", 0.3344, 0.9936, 0.6167], ["N", 0.1693, 0.1635, 0.6167], ["N", 0.3396, 0.4987, 0.6164], ["N", 0.5043, 0.8306, 0.6159], ["N", 0.5034, 0.3299, 0.6171], ["N", 0.6723, 0.6676, 0.6158], ["N", 0.8394, 0.9973, 0.6158], ["N", 0.6736, 0.1675, 0.6156], ["N", 0.8392, 0.501, 0.6163], ["N", 0.0062, 0.8333, 0.6176], ["N", 0.0076, 0.3348, 0.6166], ["Ga", 0.1674, 0.667, 0.5727], ["Ga", 0.3327, 0.9985, 0.5727], ["Ga", 0.1662, 0.1657, 0.5729], ["Ga", 0.3339, 0.4996, 0.5725], ["Ga", 0.5008, 0.8327, 0.5723], ["Ga", 0.5, 0.3326, 0.5725], ["Ga", 0.6675, 0.6673, 0.5723], ["Ga", 0.8342, 0.9989, 0.5723], ["Ga", 0.6675, 0.1669, 0.5719], ["Ga", 0.8344, 0.5006, 0.5724], ["Ga", 0.0012, 0.8341, 0.5732], ["Ga", 0.0017, 0.334, 0.5725], ["N", 0.0, 0.5, 0.558], ["N", 0.1667, 0.8333, 0.558], ["N", 0.0, 0.0, 0.558], ["N", 0.1667, 0.3333, 0.558], ["N", 0.3333, 0.6667, 0.558], ["N", 0.3333, 0.1667, 0.558], ["N", 0.5, 0.5, 0.558], ["N", 0.6667, 0.8333, 0.558], ["N", 0.5, 0.0, 0.558], ["N", 0.6667, 0.3333, 0.558], ["N", 0.8333, 0.6667, 0.558], ["N", 0.8333, 0.1667, 0.558], ["Ga", 0.0, 0.5, 0.514], ["Ga", 0.1667, 0.8333, 0.514], ["Ga", 0.0, 0.0, 0.514], ["Ga", 0.1667, 0.3333, 0.514], ["Ga", 0.3333, 0.6667, 0.514], ["Ga", 0.3333, 0.1667, 0.514], ["Ga", 0.5, 0.5, 0.514], ["Ga", 0.6667, 0.8333, 0.514], ["Ga", 0.5, 0.0, 0.514], ["Ga", 0.6667, 0.3333, 0.514], ["Ga", 0.8333, 0.6667, 0.514], ["Ga", 0.8333, 0.1667, 0.514], ["N", 0.1667, 0.6667, 0.4996], ["N", 0.3333, 1.0, 0.4996], ["N", 0.1667, 0.1667, 0.4996], ["N", 0.3333, 0.5, 0.4996], ["N", 0.5, 0.8333, 0.4996], ["N", 0.5, 0.3333, 0.4996], ["N", 0.6667, 0.6667, 0.4996], ["N", 0.8333, 1.0, 0.4996], ["N", 0.6667, 0.1667, 0.4996], ["N", 0.8333, 0.5, 0.4996], ["N", 0.0, 0.8333, 0.4996], ["N", 1.0, 0.3333, 0.4996], ["Ga", 0.1667, 0.6667, 0.4556], ["Ga", 0.3333, 1.0, 0.4556], ["Ga", 0.1667, 0.1667, 0.4556], ["Ga", 0.3333, 0.5, 0.4556], ["Ga", 0.5, 0.8333, 0.4556], ["Ga", 0.5, 0.3333, 0.4556], ["Ga", 0.6667, 0.6667, 0.4556], ["Ga", 0.8333, 1.0, 0.4556], ["Ga", 0.6667, 0.1667, 0.4556], ["Ga", 0.8333, 0.5, 0.4556], ["Ga", 0.0, 0.8333, 0.4556], ["Ga", 1.0, 0.3333, 0.4556], ["N", 0.0, 0.5, 0.4412], ["N", 0.1667, 0.8333, 0.4412], ["N", 0.0, 0.0, 0.4412], ["N", 0.1667, 0.3333, 0.4412], ["N", 0.3333, 0.6667, 0.4412], ["N", 0.3333, 0.1667, 0.4412], ["N", 0.5, 0.5, 0.4412], ["N", 0.6667, 0.8333, 0.4412], ["N", 0.5, 0.0, 0.4412], ["N", 0.6667, 0.3333, 0.4412], ["N", 0.8333, 0.6667, 0.4412], ["N", 0.8333, 0.1667, 0.4412], ["Ga", 0.0, 0.5, 0.3972], ["Ga", 0.1667, 0.8333, 0.3972], ["Ga", 0.0, 0.0, 0.3972], ["Ga", 0.1667, 0.3333, 0.3972], ["Ga", 0.3333, 0.6667, 0.3972], ["Ga", 0.3333, 0.1667, 0.3972], ["Ga", 0.5, 0.5, 0.3972], ["Ga", 0.6667, 0.8333, 0.3972], ["Ga", 0.5, 0.0, 0.3972], ["Ga", 0.6667, 0.3333, 0.3972], ["Ga", 0.8333, 0.6667, 0.3972], ["Ga", 0.8333, 0.1667, 0.3972], ["N", 0.1667, 0.6667, 0.3828], ["N", 0.3333, 1.0, 0.3828], ["N", 0.1667, 0.1667, 0.3828], ["N", 0.3333, 0.5, 0.3828], ["N", 0.5, 0.8333, 0.3828], ["N", 0.5, 0.3333, 0.3828], ["N", 0.6667, 0.6667, 0.3828], ["N", 0.8333, 1.0, 0.3828], ["N", 0.6667, 0.1667, 0.3828], ["N", 0.8333, 0.5, 0.3828], ["N", 0.0, 0.8333, 0.3828], ["N", 1.0, 0.3333, 0.3828], ["H", 0.3333, 1.0, 0.3599], ["H", 0.1667, 0.1667, 0.3599], ["H", 0.3333, 0.5, 0.3599], ["H", 0.5, 0.8333, 0.3599], ["H", 0.6667, 0.6667, 0.3599], ["H", 0.6667, 0.1667, 0.3599], ["H", 0.8333, 0.5, 0.3599], ["H", 0.0, 0.8333, 0.3599], ["H", 1.0, 0.3333, 0.3599], ["Ga", 0.994, 0.4974, 0.9959], ["Ga", 0.1635, 0.8341, 0.0014], ["Ga", 0.9977, 0.998, 0.9988], ["Ga", 0.1621, 0.3354, 0.9974], ["Ga", 0.3308, 0.6695, 0.0014], ["Ga", 0.3302, 0.168, 0.0016], ["Ga", 0.4963, 0.5025, 0.0016], ["Ga", 0.6644, 0.8323, 0.0011], ["Ga", 0.5013, 0.0012, 0.0038], ["Ga", 0.6634, 0.3349, 0.0004], ["Ga", 0.8333, 0.6684, 0.9985], ["Ga", 0.833, 0.1687, 0.9995], ["N", 0.1594, 0.6635, 0.0133], ["N", 0.3312, 0.0007, 0.0151], ["N", 0.1616, 0.1688, 0.014], ["N", 0.3272, 0.4998, 0.0144], ["N", 0.4986, 0.832, 0.0158], ["N", 0.4978, 0.3352, 0.015], ["N", 0.6665, 0.6666, 0.0148], ["N", 0.8323, 0.0018, 0.0141], ["N", 0.6684, 0.1706, 0.0149], ["N", 0.8326, 0.5006, 0.0135], ["N", 0.9981, 0.834, 0.0148], ["N", 0.9979, 0.3359, 0.013], ["Ga", 0.1645, 0.6652, 0.0579], ["Ga", 0.3326, 0.0001, 0.059], ["Ga", 0.1654, 0.1672, 0.0579], ["Ga", 0.3319, 0.4991, 0.0583], ["Ga", 0.5, 0.8324, 0.0592], ["Ga", 0.5003, 0.3337, 0.0587], ["Ga", 0.6674, 0.6667, 0.0584], ["Ga", 0.8337, 0.0006, 0.058], ["Ga", 0.6681, 0.168, 0.0587], ["Ga", 0.8342, 0.5005, 0.0575], ["Ga", 0.9992, 0.8335, 0.0583], ["Ga", 0.0002, 0.3343, 0.0574], ["N", 0.0, 0.5, 0.0728], ["N", 0.1667, 0.8333, 0.0728], ["N", 0.0, 0.0, 0.0728], ["N", 0.1667, 0.3333, 0.0728], ["N", 0.3333, 0.6667, 0.0728], ["N", 0.3333, 0.1667, 0.0728], ["N", 0.5, 0.5, 0.0728], ["N", 0.6667, 0.8333, 0.0728], ["N", 0.5, 0.0, 0.0728], ["N", 0.6667, 0.3333, 0.0728], ["N", 0.8333, 0.6667, 0.0728], ["N", 0.8333, 0.1667, 0.0728], ["Ga", 0.0, 0.5, 0.1168], ["Ga", 0.1667, 0.8333, 0.1168], ["Ga", 0.0, 0.0, 0.1168], ["Ga", 0.1667, 0.3333, 0.1168], ["Ga", 0.3333, 0.6667, 0.1168], ["Ga", 0.3333, 0.1667, 0.1168], ["Ga", 0.5, 0.5, 0.1168], ["Ga", 0.6667, 0.8333, 0.1168], ["Ga", 0.5, 0.0, 0.1168], ["Ga", 0.6667, 0.3333, 0.1168], ["Ga", 0.8333, 0.6667, 0.1168], ["Ga", 0.8333, 0.1667, 0.1168], ["N", 0.1667, 0.6667, 0.1312], ["N", 0.3333, 1.0, 0.1312], ["N", 0.1667, 0.1667, 0.1312], ["N", 0.3333, 0.5, 0.1312], ["N", 0.5, 0.8333, 0.1312], ["N", 0.5, 0.3333, 0.1312], ["N", 0.6667, 0.6667, 0.1312], ["N", 0.8333, 1.0, 0.1312], ["N", 0.6667, 0.1667, 0.1312], ["N", 0.8333, 0.5, 0.1312], ["N", 0.0, 0.8333, 0.1312], ["N", 1.0, 0.3333, 0.1312], ["Ga", 0.1667, 0.6667, 0.1751], ["Ga", 0.3333, 1.0, 0.1751], ["Ga", 0.1667, 0.1667, 0.1751], ["Ga", 0.3333, 0.5, 0.1751], ["Ga", 0.5, 0.8333, 0.1751], ["Ga", 0.5, 0.3333, 0.1751], ["Ga", 0.6667, 0.6667, 0.1751], ["Ga", 0.8333, 1.0, 0.1751], ["Ga", 0.6667, 0.1667, 0.1751], ["Ga", 0.8333, 0.5, 0.1751], ["Ga", 0.0, 0.8333, 0.1751], ["Ga", 1.0, 0.3333, 0.1751], ["N", 0.0, 0.5, 0.1895], ["N", 0.1667, 0.8333, 0.1895], ["N", 0.0, 0.0, 0.1895], ["N", 0.1667, 0.3333, 0.1895], ["N", 0.3333, 0.6667, 0.1895], ["N", 0.3333, 0.1667, 0.1895], ["N", 0.5, 0.5, 0.1895], ["N", 0.6667, 0.8333, 0.1895], ["N", 0.5, 0.0, 0.1895], ["N", 0.6667, 0.3333, 0.1895], ["N", 0.8333, 0.6667, 0.1895], ["N", 0.8333, 0.1667, 0.1895], ["Ga", 0.0, 0.5, 0.2335], ["Ga", 0.1667, 0.8333, 0.2335], ["Ga", 0.0, 0.0, 0.2335], ["Ga", 0.1667, 0.3333, 0.2335], ["Ga", 0.3333, 0.6667, 0.2335], ["Ga", 0.3333, 0.1667, 0.2335], ["Ga", 0.5, 0.5, 0.2335], ["Ga", 0.6667, 0.8333, 0.2335], ["Ga", 0.5, 0.0, 0.2335], ["Ga", 0.6667, 0.3333, 0.2335], ["Ga", 0.8333, 0.6667, 0.2335], ["Ga", 0.8333, 0.1667, 0.2335], ["N", 0.1667, 0.6667, 0.2479], ["N", 0.3333, 1.0, 0.2479], ["N", 0.1667, 0.1667, 0.2479], ["N", 0.3333, 0.5, 0.2479], ["N", 0.5, 0.8333, 0.2479], ["N", 0.5, 0.3333, 0.2479], ["N", 0.6667, 0.6667, 0.2479], ["N", 0.8333, 1.0, 0.2479], ["N", 0.6667, 0.1667, 0.2479], ["N", 0.8333, 0.5, 0.2479], ["N", 0.0, 0.8333, 0.2479], ["N", 1.0, 0.3333, 0.2479], ["H", 0.3333, 1.0, 0.2709], ["H", 0.1667, 0.1667, 0.2709], ["H", 0.3333, 0.5, 0.2709], ["H", 0.5, 0.8333, 0.2709], ["H", 0.6667, 0.6667, 0.2709], ["H", 0.6667, 0.1667, 0.2709], ["H", 0.8333, 0.5, 0.2709], ["H", 0.0, 0.8333, 0.2709], ["H", 1.0, 0.3333, 0.2709], ["O", 0.3325, 0.6874, 0.9596], ["Zr", 0.3615, 0.9838, 0.6956], ["Zr", 0.2447, 0.696, 0.8712], ["Zr", 0.0199, 0.2873, 0.7551], ["Zr", 0.1814, 0.6208, 0.7054], ["O", 0.5121, 0.0105, 0.6699], ["O", 0.5913, 0.921, 0.7913], ["O", 0.4096, 0.7901, 0.9033], ["O", 0.744, 0.4831, 0.7862], ["O", 0.3283, 0.6526, 0.7919], ["O", 0.3537, 0.8144, 0.7191], ["Zr", 0.8975, 0.5265, 0.7568], ["O", 0.7788, 0.3047, 0.9095], ["O", 0.711, 0.9962, 0.8498], ["Zr", 0.9774, 0.348, 0.8273], ["Mg", 0.0405, 0.0724, 0.8691], ["Zr", 0.3023, 0.0182, 0.8756], ["O", 0.2561, 0.8596, 0.8403], ["O", 0.703, 0.3537, 0.672], ["Zr", 0.3534, 0.8791, 0.9356], ["O", 0.8632, 0.6456, 0.728], ["O", 0.6754, 0.8311, 0.9598], ["O", 0.4732, 0.099, 0.7307], ["O", 0.6305, 0.4846, 0.9116], ["N", 0.774, 0.2877, 0.8311], ["Zr", 0.6975, 0.5108, 0.6984], ["O", 0.0105, 0.4241, 0.7258], ["O", 0.5099, 0.9994, 0.9629], ["O", 0.3465, 0.4414, 0.8415], ["O", 0.1164, 0.5637, 0.8385], ["O", 0.9153, 0.662, 0.8992], ["Zr", 0.0116, 0.8888, 0.8065], ["O", 0.188, 0.9884, 0.7244], ["Zr", 0.621, 0.3322, 0.8131], ["O", 0.3406, 0.3447, 0.9095], ["N", 0.1952, 0.3532, 0.7805], ["O", 0.1831, 0.061, 0.792], ["O", 0.6765, 0.0168, 0.9063], ["O", 0.3353, 0.6454, 0.6726], ["O", 0.6108, 0.8244, 0.7323], ["Zr", 0.0191, 0.827, 0.9301], ["O", 0.7804, 0.8342, 0.9037], ["Zr", 0.8466, 0.3131, 0.6944], ["Mg", 0.814, 0.7258, 0.8715], ["Zr", 0.1618, 0.6751, 0.7961], ["N", 0.5228, 0.1445, 0.7897], ["O", 0.1345, 0.0145, 0.9033], ["O", 0.8277, 0.1656, 0.9566], ["Zr", 0.3951, 0.4547, 0.7581], ["O", 0.4847, 0.5112, 0.9601], ["N", 0.9992, 0.9917, 0.9558], ["Zr", 0.7921, 0.0127, 0.8085], ["Zr", 0.9936, 0.3409, 0.92], ["O", 0.9968, 0.7151, 0.7933], ["O", 0.5017, 0.6281, 0.9061], ["Zr", 0.8159, 0.9934, 0.7022], ["N", 0.0022, 0.9938, 0.6769], ["N", 0.6717, 0.8397, 0.6739], ["O", 0.4332, 0.7619, 0.8483], ["O", 0.5038, 0.0844, 0.8554], ["Zr", 0.4598, 0.9691, 0.8157], ["Zr", 0.7217, 0.1814, 0.8706], ["Mg", 0.6573, 0.6632, 0.9372], ["Zr", 0.8077, 0.5001, 0.9294], ["N", 0.1555, 0.3481, 0.9533], ["O", 0.3369, 0.5804, 0.7311], ["O", 0.4248, 0.0685, 0.9131], ["O", 0.8448, 0.668, 0.6727], ["O", 0.786, 0.1497, 0.7261], ["O", 0.5424, 0.5213, 0.6716], ["O", 0.1711, 0.8388, 0.9587], ["Zr", 0.5155, 0.6746, 0.695], ["O", 0.8704, 0.8764, 0.7283], ["O", 0.7438, 0.3721, 0.7292], ["O", 0.0067, 0.4639, 0.7865], ["O", 0.1747, 0.5201, 0.9032], ["O", 0.959, 0.8829, 0.8488], ["O", 0.9943, 0.1535, 0.9085], ["Zr", 0.3484, 0.1216, 0.7612], ["O", 0.0352, 0.1628, 0.7262], ["O", 0.5833, 0.5643, 0.7266], ["O", 0.2427, 0.1395, 0.853], ["O", 0.8525, 0.1636, 0.6702], ["Mg", 0.487, 0.3442, 0.9404], ["O", 0.1969, 0.819, 0.899], ["Zr", 0.3269, 0.532, 0.934], ["O", 0.5712, 0.3762, 0.8531], ["Mg", 0.645, 0.1577, 0.9389], ["O", 0.836, 0.8747, 0.79], ["O", 0.3239, 0.1317, 0.6722], ["O", 0.1655, 0.8037, 0.6775], ["Mg", 0.4638, 0.6323, 0.8205], ["O", 0.9658, 0.473, 0.9529], ["Zr", 0.1702, 0.1747, 0.9345], ["Zr", 0.4387, 0.7808, 0.7567], ["O", 0.647, 0.3288, 0.9585], ["O", 0.3427, 0.2719, 0.7334], ["O", 0.1162, 0.6652, 0.7465], ["Zr", 0.4866, 0.4671, 0.8755], ["O", 0.6227, 0.6712, 0.8548], ["O", 0.3223, 0.8779, 0.7804], ["O", 0.326, 0.1866, 0.9606], ["O", 0.9487, 0.3021, 0.8726], ["Mg", 0.7133, 0.7344, 0.7545], ["Zr", 0.8212, 0.9919, 0.9351], ["Zr", 0.1888, 0.1765, 0.6977], ["O", 0.198, 0.324, 0.6724], ["Mg", 0.6522, 0.1743, 0.751], ["O", 0.0133, 0.4966, 0.6735], ["Zr", 0.9991, 0.8377, 0.7032], ["Zr", 0.5901, 0.8214, 0.8817], ["N", 0.8441, 0.6698, 0.9562], ["Zr", 0.2403, 0.2603, 0.8161], ["O", 0.011, 0.1587, 0.8294], ["O", 0.8647, 0.1884, 0.7858], ["O", 0.4204, 0.3163, 0.7906], ["O", 0.5396, 0.6251, 0.7807]]}, "structure_after_r2scan": {"lattice_angstrom": [[9.567, 5.524, 0.0], [-9.567, 5.524, 0.0], [0.0, 0.0, 44.485]], "sites_fractional": [["Ga", 0.005, 0.4998, 0.631], ["Ga", 0.1677, 0.8274, 0.6325], ["Ga", 0.0023, 0.9988, 0.6335], ["Ga", 0.1733, 0.3325, 0.6314], ["Ga", 0.3374, 0.6644, 0.6304], ["Ga", 0.3342, 0.1608, 0.6306], ["Ga", 0.5068, 0.5001, 0.6301], ["Ga", 0.6714, 0.8338, 0.6317], ["Ga", 0.5059, 0.9989, 0.6291], ["Ga", 0.6723, 0.3327, 0.6298], ["Ga", 0.8367, 0.6674, 0.6302], ["Ga", 0.8393, 0.1634, 0.6284], ["N", 0.1706, 0.6652, 0.6169], ["N", 0.3331, 0.9936, 0.6165], ["N", 0.1686, 0.1635, 0.6166], ["N", 0.3391, 0.4989, 0.6164], ["N", 0.5029, 0.8306, 0.616], ["N", 0.5026, 0.3297, 0.6172], ["N", 0.6716, 0.6673, 0.6157], ["N", 0.8381, 0.9972, 0.6158], ["N", 0.6728, 0.1676, 0.6156], ["N", 0.8389, 0.501, 0.6162], ["N", 0.0055, 0.8334, 0.6174], ["N", 0.0068, 0.3344, 0.6165], ["Ga", 0.1673, 0.667, 0.5727], ["Ga", 0.3325, 0.9986, 0.5726], ["Ga", 0.1662, 0.1658, 0.573], ["Ga", 0.3338, 0.4996, 0.5725], ["Ga", 0.5006, 0.8327, 0.5724], ["Ga", 0.5, 0.3327, 0.5726], ["Ga", 0.6675, 0.6674, 0.5723], ["Ga", 0.8341, 0.9989, 0.5724], ["Ga", 0.6674, 0.1669, 0.572], ["Ga", 0.8344, 0.5006, 0.5724], ["Ga", 0.0012, 0.8342, 0.5732], ["Ga", 0.0015, 0.334, 0.5726], ["N", 0.0, 0.5, 0.558], ["N", 0.1667, 0.8333, 0.558], ["N", 0.0, 0.0, 0.558], ["N", 0.1667, 0.3333, 0.558], ["N", 0.3333, 0.6667, 0.558], ["N", 0.3333, 0.1667, 0.558], ["N", 0.5, 0.5, 0.558], ["N", 0.6667, 0.8333, 0.558], ["N", 0.5, 0.0, 0.558], ["N", 0.6667, 0.3333, 0.558], ["N", 0.8333, 0.6667, 0.558], ["N", 0.8333, 0.1667, 0.558], ["Ga", 0.0, 0.5, 0.514], ["Ga", 0.1667, 0.8333, 0.514], ["Ga", 0.0, 0.0, 0.514], ["Ga", 0.1667, 0.3333, 0.514], ["Ga", 0.3333, 0.6667, 0.514], ["Ga", 0.3333, 0.1667, 0.514], ["Ga", 0.5, 0.5, 0.514], ["Ga", 0.6667, 0.8333, 0.514], ["Ga", 0.5, 0.0, 0.514], ["Ga", 0.6667, 0.3333, 0.514], ["Ga", 0.8333, 0.6667, 0.514], ["Ga", 0.8333, 0.1667, 0.514], ["N", 0.1667, 0.6667, 0.4996], ["N", 0.3333, 1.0, 0.4996], ["N", 0.1667, 0.1667, 0.4996], ["N", 0.3333, 0.5, 0.4996], ["N", 0.5, 0.8333, 0.4996], ["N", 0.5, 0.3333, 0.4996], ["N", 0.6667, 0.6667, 0.4996], ["N", 0.8333, 1.0, 0.4996], ["N", 0.6667, 0.1667, 0.4996], ["N", 0.8333, 0.5, 0.4996], ["N", 0.0, 0.8333, 0.4996], ["N", 1.0, 0.3333, 0.4996], ["Ga", 0.1667, 0.6667, 0.4556], ["Ga", 0.3333, 1.0, 0.4556], ["Ga", 0.1667, 0.1667, 0.4556], ["Ga", 0.3333, 0.5, 0.4556], ["Ga", 0.5, 0.8333, 0.4556], ["Ga", 0.5, 0.3333, 0.4556], ["Ga", 0.6667, 0.6667, 0.4556], ["Ga", 0.8333, 1.0, 0.4556], ["Ga", 0.6667, 0.1667, 0.4556], ["Ga", 0.8333, 0.5, 0.4556], ["Ga", 0.0, 0.8333, 0.4556], ["Ga", 1.0, 0.3333, 0.4556], ["N", 0.0, 0.5, 0.4412], ["N", 0.1667, 0.8333, 0.4412], ["N", 0.0, 0.0, 0.4412], ["N", 0.1667, 0.3333, 0.4412], ["N", 0.3333, 0.6667, 0.4412], ["N", 0.3333, 0.1667, 0.4412], ["N", 0.5, 0.5, 0.4412], ["N", 0.6667, 0.8333, 0.4412], ["N", 0.5, 0.0, 0.4412], ["N", 0.6667, 0.3333, 0.4412], ["N", 0.8333, 0.6667, 0.4412], ["N", 0.8333, 0.1667, 0.4412], ["Ga", 0.0, 0.5, 0.3972], ["Ga", 0.1667, 0.8333, 0.3972], ["Ga", 0.0, 0.0, 0.3972], ["Ga", 0.1667, 0.3333, 0.3972], ["Ga", 0.3333, 0.6667, 0.3972], ["Ga", 0.3333, 0.1667, 0.3972], ["Ga", 0.5, 0.5, 0.3972], ["Ga", 0.6667, 0.8333, 0.3972], ["Ga", 0.5, 0.0, 0.3972], ["Ga", 0.6667, 0.3333, 0.3972], ["Ga", 0.8333, 0.6667, 0.3972], ["Ga", 0.8333, 0.1667, 0.3972], ["N", 0.1667, 0.6667, 0.3828], ["N", 0.3333, 1.0, 0.3828], ["N", 0.1667, 0.1667, 0.3828], ["N", 0.3333, 0.5, 0.3828], ["N", 0.5, 0.8333, 0.3828], ["N", 0.5, 0.3333, 0.3828], ["N", 0.6667, 0.6667, 0.3828], ["N", 0.8333, 1.0, 0.3828], ["N", 0.6667, 0.1667, 0.3828], ["N", 0.8333, 0.5, 0.3828], ["N", 0.0, 0.8333, 0.3828], ["N", 1.0, 0.3333, 0.3828], ["H", 0.3333, 1.0, 0.3599], ["H", 0.1667, 0.1667, 0.3599], ["H", 0.3333, 0.5, 0.3599], ["H", 0.5, 0.8333, 0.3599], ["H", 0.6667, 0.6667, 0.3599], ["H", 0.6667, 0.1667, 0.3599], ["H", 0.8333, 0.5, 0.3599], ["H", 0.0, 0.8333, 0.3599], ["H", 1.0, 0.3333, 0.3599], ["Ga", 0.9918, 0.498, 0.9959], ["Ga", 0.1618, 0.8348, 0.0014], ["Ga", 0.996, 0.9986, 0.9986], ["Ga", 0.1601, 0.3366, 0.9972], ["Ga", 0.3293, 0.671, 0.0014], ["Ga", 0.3284, 0.169, 0.0015], ["Ga", 0.4944, 0.5036, 0.0016], ["Ga", 0.6626, 0.8333, 0.0011], ["Ga", 0.4994, 0.0021, 0.0037], ["Ga", 0.6614, 0.3362, 0.0004], ["Ga", 0.8317, 0.6694, 0.9983], ["Ga", 0.8312, 0.1697, 0.9996], ["N", 0.1578, 0.6644, 0.0133], ["N", 0.3296, 0.0017, 0.015], ["N", 0.1601, 0.1696, 0.0139], ["N", 0.3257, 0.5013, 0.0144], ["N", 0.4972, 0.8333, 0.0158], ["N", 0.4958, 0.3362, 0.015], ["N", 0.665, 0.6675, 0.0147], ["N", 0.8308, 0.0027, 0.014], ["N", 0.6667, 0.1717, 0.0148], ["N", 0.8309, 0.5015, 0.0134], ["N", 0.9968, 0.8348, 0.0147], ["N", 0.9961, 0.3368, 0.0131], ["Ga", 0.1643, 0.6653, 0.0578], ["Ga", 0.3324, 0.0002, 0.0589], ["Ga", 0.165, 0.1673, 0.0578], ["Ga", 0.3316, 0.4993, 0.0582], ["Ga", 0.5, 0.8326, 0.0592], ["Ga", 0.4999, 0.3338, 0.0586], ["Ga", 0.6673, 0.6667, 0.0583], ["Ga", 0.8337, 0.0008, 0.058], ["Ga", 0.668, 0.1682, 0.0586], ["Ga", 0.834, 0.5007, 0.0575], ["Ga", 0.999, 0.8335, 0.0583], ["Ga", 0.0001, 0.3345, 0.0574], ["N", 0.0, 0.5, 0.0728], ["N", 0.1667, 0.8333, 0.0728], ["N", 0.0, 0.0, 0.0728], ["N", 0.1667, 0.3333, 0.0728], ["N", 0.3333, 0.6667, 0.0728], ["N", 0.3333, 0.1667, 0.0728], ["N", 0.5, 0.5, 0.0728], ["N", 0.6667, 0.8333, 0.0728], ["N", 0.5, 0.0, 0.0728], ["N", 0.6667, 0.3333, 0.0728], ["N", 0.8333, 0.6667, 0.0728], ["N", 0.8333, 0.1667, 0.0728], ["Ga", 0.0, 0.5, 0.1168], ["Ga", 0.1667, 0.8333, 0.1168], ["Ga", 0.0, 0.0, 0.1168], ["Ga", 0.1667, 0.3333, 0.1168], ["Ga", 0.3333, 0.6667, 0.1168], ["Ga", 0.3333, 0.1667, 0.1168], ["Ga", 0.5, 0.5, 0.1168], ["Ga", 0.6667, 0.8333, 0.1168], ["Ga", 0.5, 0.0, 0.1168], ["Ga", 0.6667, 0.3333, 0.1168], ["Ga", 0.8333, 0.6667, 0.1168], ["Ga", 0.8333, 0.1667, 0.1168], ["N", 0.1667, 0.6667, 0.1312], ["N", 0.3333, 1.0, 0.1312], ["N", 0.1667, 0.1667, 0.1312], ["N", 0.3333, 0.5, 0.1312], ["N", 0.5, 0.8333, 0.1312], ["N", 0.5, 0.3333, 0.1312], ["N", 0.6667, 0.6667, 0.1312], ["N", 0.8333, 1.0, 0.1312], ["N", 0.6667, 0.1667, 0.1312], ["N", 0.8333, 0.5, 0.1312], ["N", 0.0, 0.8333, 0.1312], ["N", 1.0, 0.3333, 0.1312], ["Ga", 0.1667, 0.6667, 0.1751], ["Ga", 0.3333, 1.0, 0.1751], ["Ga", 0.1667, 0.1667, 0.1751], ["Ga", 0.3333, 0.5, 0.1751], ["Ga", 0.5, 0.8333, 0.1751], ["Ga", 0.5, 0.3333, 0.1751], ["Ga", 0.6667, 0.6667, 0.1751], ["Ga", 0.8333, 1.0, 0.1751], ["Ga", 0.6667, 0.1667, 0.1751], ["Ga", 0.8333, 0.5, 0.1751], ["Ga", 0.0, 0.8333, 0.1751], ["Ga", 1.0, 0.3333, 0.1751], ["N", 0.0, 0.5, 0.1895], ["N", 0.1667, 0.8333, 0.1895], ["N", 0.0, 0.0, 0.1895], ["N", 0.1667, 0.3333, 0.1895], ["N", 0.3333, 0.6667, 0.1895], ["N", 0.3333, 0.1667, 0.1895], ["N", 0.5, 0.5, 0.1895], ["N", 0.6667, 0.8333, 0.1895], ["N", 0.5, 0.0, 0.1895], ["N", 0.6667, 0.3333, 0.1895], ["N", 0.8333, 0.6667, 0.1895], ["N", 0.8333, 0.1667, 0.1895], ["Ga", 0.0, 0.5, 0.2335], ["Ga", 0.1667, 0.8333, 0.2335], ["Ga", 0.0, 0.0, 0.2335], ["Ga", 0.1667, 0.3333, 0.2335], ["Ga", 0.3333, 0.6667, 0.2335], ["Ga", 0.3333, 0.1667, 0.2335], ["Ga", 0.5, 0.5, 0.2335], ["Ga", 0.6667, 0.8333, 0.2335], ["Ga", 0.5, 0.0, 0.2335], ["Ga", 0.6667, 0.3333, 0.2335], ["Ga", 0.8333, 0.6667, 0.2335], ["Ga", 0.8333, 0.1667, 0.2335], ["N", 0.1667, 0.6667, 0.2479], ["N", 0.3333, 1.0, 0.2479], ["N", 0.1667, 0.1667, 0.2479], ["N", 0.3333, 0.5, 0.2479], ["N", 0.5, 0.8333, 0.2479], ["N", 0.5, 0.3333, 0.2479], ["N", 0.6667, 0.6667, 0.2479], ["N", 0.8333, 1.0, 0.2479], ["N", 0.6667, 0.1667, 0.2479], ["N", 0.8333, 0.5, 0.2479], ["N", 0.0, 0.8333, 0.2479], ["N", 1.0, 0.3333, 0.2479], ["H", 0.3333, 1.0, 0.2709], ["H", 0.1667, 0.1667, 0.2709], ["H", 0.3333, 0.5, 0.2709], ["H", 0.5, 0.8333, 0.2709], ["H", 0.6667, 0.6667, 0.2709], ["H", 0.6667, 0.1667, 0.2709], ["H", 0.8333, 0.5, 0.2709], ["H", 0.0, 0.8333, 0.2709], ["H", 1.0, 0.3333, 0.2709], ["O", 0.3302, 0.6888, 0.9596], ["Zr", 0.3563, 0.9823, 0.6957], ["Zr", 0.2399, 0.6962, 0.8714], ["Zr", 0.0176, 0.2865, 0.7555], ["Zr", 0.18, 0.6182, 0.7059], ["O", 0.5059, 0.0108, 0.6696], ["O", 0.5884, 0.9185, 0.7918], ["O", 0.4058, 0.7922, 0.9033], ["O", 0.7386, 0.4768, 0.7857], ["O", 0.3238, 0.6514, 0.792], ["O", 0.3504, 0.813, 0.7188], ["Zr", 0.8959, 0.526, 0.7568], ["O", 0.7738, 0.3066, 0.9099], ["O", 0.7046, 0.9956, 0.8502], ["Zr", 0.9722, 0.3479, 0.828], ["Mg", 0.0385, 0.0772, 0.8691], ["Zr", 0.2986, 0.0192, 0.8753], ["O", 0.252, 0.8594, 0.8403], ["O", 0.7033, 0.3559, 0.6716], ["Zr", 0.3499, 0.8809, 0.9356], ["O", 0.8666, 0.6446, 0.7272], ["O", 0.672, 0.8331, 0.9598], ["O", 0.4684, 0.1007, 0.7302], ["O", 0.6266, 0.4858, 0.9114], ["N", 0.767, 0.2812, 0.8308], ["Zr", 0.6975, 0.5123, 0.6984], ["O", 0.0076, 0.4229, 0.726], ["O", 0.506, 0.0016, 0.9628], ["O", 0.3435, 0.4429, 0.8413], ["O", 0.1109, 0.5638, 0.8391], ["O", 0.9108, 0.6641, 0.8992], ["Zr", 0.0095, 0.889, 0.8069], ["O", 0.1844, 0.9885, 0.724], ["Zr", 0.6165, 0.3292, 0.8133], ["O", 0.3357, 0.3445, 0.9092], ["N", 0.195, 0.3517, 0.7796], ["O", 0.1778, 0.0614, 0.7916], ["O", 0.6723, 0.0189, 0.9066], ["O", 0.3338, 0.6452, 0.6725], ["O", 0.6064, 0.8248, 0.7321], ["Zr", 0.0161, 0.828, 0.9301], ["O", 0.7748, 0.8351, 0.904], ["Zr", 0.8451, 0.3133, 0.6945], ["Mg", 0.8102, 0.7288, 0.8715], ["Zr", 0.1577, 0.674, 0.7964], ["N", 0.5183, 0.1427, 0.7892], ["O", 0.1296, 0.0156, 0.903], ["O", 0.8244, 0.1668, 0.9568], ["Zr", 0.3955, 0.4548, 0.7582], ["O", 0.4815, 0.5126, 0.9601], ["N", 0.9961, 0.9929, 0.9556], ["Zr", 0.7882, 0.0117, 0.8092], ["Zr", 0.9887, 0.3425, 0.9204], ["O", 0.9933, 0.715, 0.7931], ["O", 0.4957, 0.6281, 0.906], ["Zr", 0.8114, 0.9927, 0.7025], ["N", 0.9989, 0.994, 0.6766], ["N", 0.669, 0.8387, 0.6738], ["O", 0.4274, 0.7608, 0.8484], ["O", 0.499, 0.0873, 0.8547], ["Zr", 0.4564, 0.969, 0.8154], ["Zr", 0.7149, 0.1808, 0.8713], ["Mg", 0.6529, 0.6653, 0.9371], ["Zr", 0.8029, 0.5017, 0.9292], ["N", 0.1519, 0.3486, 0.9534], ["O", 0.3352, 0.5797, 0.731], ["O", 0.4221, 0.0701, 0.9128], ["O", 0.8436, 0.669, 0.6722], ["O", 0.78, 0.1482, 0.7257], ["O", 0.5411, 0.5219, 0.6715], ["O", 0.1681, 0.8407, 0.9587], ["Zr", 0.5135, 0.6745, 0.6951], ["O", 0.8662, 0.8745, 0.7279], ["O", 0.742, 0.3725, 0.7289], ["O", 0.0032, 0.4622, 0.787], ["O", 0.1704, 0.5203, 0.9037], ["O", 0.9521, 0.8874, 0.8486], ["O", 0.9909, 0.1556, 0.9088], ["Zr", 0.3435, 0.1217, 0.761], ["O", 0.0311, 0.1634, 0.7258], ["O", 0.5847, 0.5667, 0.7267], ["O", 0.2396, 0.1394, 0.8526], ["O", 0.8485, 0.1634, 0.6701], ["Mg", 0.4829, 0.3455, 0.9402], ["O", 0.193, 0.8206, 0.8992], ["Zr", 0.323, 0.5327, 0.9343], ["O", 0.5695, 0.3803, 0.853], ["Mg", 0.6419, 0.1603, 0.9394], ["O", 0.8363, 0.8782, 0.79], ["O", 0.3185, 0.1302, 0.672], ["O", 0.1626, 0.8053, 0.6768], ["Mg", 0.46, 0.6337, 0.8206], ["O", 0.9611, 0.4737, 0.9531], ["Zr", 0.1671, 0.1757, 0.9344], ["Zr", 0.434, 0.7798, 0.7569], ["O", 0.6433, 0.3317, 0.9586], ["O", 0.3409, 0.2729, 0.7329], ["O", 0.1171, 0.6625, 0.7473], ["Zr", 0.4828, 0.4683, 0.8755], ["O", 0.6187, 0.6734, 0.855], ["O", 0.3198, 0.877, 0.7802], ["O", 0.3226, 0.1881, 0.9605], ["O", 0.9404, 0.3022, 0.8732], ["Mg", 0.7097, 0.7391, 0.755], ["Zr", 0.8175, 0.9935, 0.9353], ["Zr", 0.1856, 0.1767, 0.6977], ["O", 0.1949, 0.3227, 0.672], ["Mg", 0.6471, 0.1756, 0.7503], ["O", 0.0133, 0.4951, 0.6733], ["Zr", 0.9963, 0.8375, 0.7028], ["Zr", 0.585, 0.8221, 0.8818], ["N", 0.8406, 0.6721, 0.9559], ["Zr", 0.238, 0.2625, 0.8161], ["O", 0.0121, 0.1674, 0.8301], ["O", 0.8632, 0.1846, 0.7857], ["O", 0.418, 0.3165, 0.7905], ["O", 0.5363, 0.6275, 0.7806]]}, "definitions": "The barrier for holes is the channel's valence edge less the insulator's, and that for electrons is the insulator's conduction edge less the channel's. By our own rule, the glass's valence edge passes over one filled level for every 20 anions, which in oxides usually puts it 0.2 to 0.7 eV under the highest, and with nitrogen can put it further. Its conduction edge passes over up to as many empty levels that are spread over fewer than ten atoms.", "run_times": ["r²SCAN and HSE06 on the channel's crystal (4 atoms): 11 s on 16 vCPUs (Intel Xeon).", "melt, quench and vibrations of the glass with PET-MAD, 6 runs (106 atoms): 839 to 1,718 s each on 4 vCPUs (AMD EPYC, Intel Xeon).", "r²SCAN relaxation of the glass in the DFT code, 6 runs (106 atoms): 170 to 974 s each on 16 vCPUs (AMD EPYC, Intel Xeon).", "levels of the glass in the DFT code, once with HSE06 and twice with dielectric-dependent PBE0, 6 runs (106 atoms): 231 to 317 s each on 16 vCPUs (AMD EPYC).", "melt and quench of the insulator on the channel with PET-MAD, 10 runs (285 atoms): 745 to 1,762 s each on 16 vCPUs (AMD EPYC, Intel Xeon).", "r²SCAN relaxation of the stack in the DFT code, 10 runs (375 atoms): 302 to 993 s each on 16 vCPUs (AMD EPYC, Intel Xeon)."]}